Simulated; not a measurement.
{"reaction": "GeH → Ge + H", "what": "Loss of H from germanium monohydride as a radical, in the gas", "about": "Each species is calculated as one uncharged molecule in vacuum, in its lowest form found, whatever its form in a real solid, liquid or vapour. Molecules are chosen to fill series, and some have never been made.", "series": ["Loss of H from MH as a radical, in the gas", "Loss of X from GeX as a radical, in the gas", "Loss of H from GeHₙ as a radical, in the gas"], "method": {"program": "The DFT code, in Gaussian basis sets, with all electrons and scalar relativity (X2C).", "structures": "Shapes, conformers and spins were searched with the learned potential OrbMol-v2. The lowest few of each spin were then relaxed in PBE0-D3(BJ), which also gave the harmonic vibrations. That used x2c-TZVPPall on C and H, and the energies' basis on other atoms.", "energies": "Single points on those structures, each with a search for lower electronic states, in x2c-TZVPPall (quadruple zeta from K on) with added diffuse functions, and with no counterpoise correction. Open shells are unrestricted, and so is a singlet where that lowers it. Each species has the spin that is lowest in ωB97M-V, which is the main method. ωB97M(2) is a double hybrid.", "CCSD(T)": "On restricted Hartree–Fock orbitals, in x2c-TZVPPall, plus MP2's change on going to x2c-QZVPPall with added diffuse functions. Hf to Hg instead have cc-pwCVTZ-PP and cc-pwCVQZ-PP, with core potentials. The valence is correlated, with any shells just under it, and the rest is frozen. It isn't extrapolated to a complete basis.", "thermal_terms": "An ideal gas at 1 bar, of rigid rotors with PBE0-D3(BJ)'s unscaled harmonic vibrations. The entropy of modes under about 100 cm⁻¹ is damped by Grimme's formula. Only one conformer counts, so entropies and free energies of floppy molecules are rough. All the methods share these terms, and the spin–orbit shift.", "charges_and_bond_orders": "Intrinsic charges and spin populations come from the DFT code's own form of intrinsic atomic orbitals, and bond orders are Wiberg–Mayer indices in similar orbitals.", "spin_orbit_coupling": "Only degenerate radicals' first-order lowering is counted, from their PBE0 orbitals, or for a free atom from the DFT code's built-in PBE atom."}, "check_against_measurements": "On 36 measured main-group bond enthalpies (nearly all to H, halogens or alkyls, and none of them to Ga or In), ωB97M-V is off by a mean of 10 kJ/mol (3.1%), and passes the marks that were set beforehand. Its changes between like molecules are 18% off, and 40 of the 40 clear ones have the right sign. The other methods' mean errors are PBE0-D3(BJ) 4.7% on 39, r²SCAN-D4 5.4% on 39, ωB97M(2) 3.3%, CCSD(T) 3.3% on 38. Cases that the two ωB97M functionals were probably fitted to don't count for those.", "check_of_the_search": "Of 139 random reactions that were searched again, with 2.5 times the effort and other random starts, 0 of 263 species and 2 of 32 saddles came out over 4 kJ/mol lower. The largest fall in a barrier was 41 kJ/mol (13%). The reaction enthalpies moved by a mean of 0.1 kJ/mol (0.04%). That leaves out 1 whose repeat hadn't ended.", "products_less_reactants": {"enthalpy_at_298_K_kJ_per_mol": {"ωB97M-V": 270.6, "PBE0-D3(BJ)": 263.4, "r²SCAN-D4": 270.6, "ωB97M(2)": 269.2, "CCSD(T)": 268.4}, "agreement": "The 5 values agree on its sign. They span 7 kJ/mol, or 3% of ωB97M-V's.", "its_parts_kJ_per_mol": {"ωB97M-V electronic energy": 283.8, "spin–orbit shift": -6.6, "PBE0-D3(BJ) zero-point energy": -11.3, "heating to 298 K": 4.7}, "PBE0-D3(BJ)_entropy_at_298_K_J_per_mol_K": 77, "ωB97M-V_Gibbs_energy_at_1_bar_kJ_per_mol": {"298 K": 248, "500 K": 231, "700 K": 213}, "D3(BJ)_dispersion's_part_of_PBE0's_value_kJ_per_mol": 1.0}, "the_broken_bond_in_PBE0-D3(BJ)": {"ligand": "H", "distances_Å": {"Ge–H": 1.597}, "bond_order": 0.99, "relaxed_force_constant_N_per_m": 208, "ligand's_intrinsic_charge_e": -0.1, "ligand's_Bader_charge_e": -0.42, "electronic_energy_to_part_the_unrelaxed_fragments_kJ_per_mol": 276, "their_relaxation_afterwards_kJ_per_mol": {"the rest": 0, "the ligand": 0}}, "ceilings_on_the_rate": {"method": "A rough ceiling, as no path was searched: the equilibrium constant, times the rate at which the two products would rejoin if every collision of hard spheres 5 Å across did so, and at most kT/h. A barrier to rejoining, a change of spin or the need to line up makes the real rate lower, perhaps by powers of ten. It's the forward rate alone, in the high-pressure limit, so a small molecule at a reactor's pressure can be far slower, and a surface far faster. The rates aren't checked against measurements, and an error of 10 kJ/mol changes one 8-fold at 300 °C. The methods share their entropies, whose error can be tenfold too, and isn't in the spread.", "200 °C": {"log10_of_the_rate_per_s": {"ωB97M-V": -15.2, "PBE0-D3(BJ)": -14.4, "r²SCAN-D4": -15.2, "ωB97M(2)": -15.0, "CCSD(T)": -15.0}, "spread_across_methods_in_powers_of_ten": 0.8, "in_ωB97M-V": {"set_by": "the products' parting", "ΔH_kJ_per_mol": 274, "log10_of_the_prefactor_of_exp(−ΔH/RT)_per_s": 15.1}}, "300 °C": {"log10_of_the_rate_per_s": {"ωB97M-V": -9.9, "PBE0-D3(BJ)": -9.3, "r²SCAN-D4": -9.9, "ωB97M(2)": -9.8, "CCSD(T)": -9.7}, "spread_across_methods_in_powers_of_ten": 0.7, "in_ωB97M-V": {"set_by": "the products' parting", "ΔH_kJ_per_mol": 276, "log10_of_the_prefactor_of_exp(−ΔH/RT)_per_s": 15.2}}, "400 °C": {"log10_of_the_rate_per_s": {"ωB97M-V": -6.2, "PBE0-D3(BJ)": -5.7, "r²SCAN-D4": -6.2, "ωB97M(2)": -6.1, "CCSD(T)": -6.1}, "spread_across_methods_in_powers_of_ten": 0.6, "in_ωB97M-V": {"set_by": "the products' parting", "ΔH_kJ_per_mol": 277, "log10_of_the_prefactor_of_exp(−ΔH/RT)_per_s": 15.3}}}, "species": [{"species": "GeH", "name": "germanium monohydride", "formula": "HGe", "spin": "doublet", "⟨S²⟩_in_ωB97M-V": 0.753, "spins_tried": ["doublet", "quartet"], "starts_relaxed": {"by the learned potential": 18, "by DFT, until clearly higher": 2}, "in_PBE0-D3(BJ)": {"bonds_to_the_centre": [{"ligand": "H", "count": 1, "distances_Å": {"Ge–H": 1.597}, "bond_order": 0.99, "relaxed_force_constant_N_per_m": 208, "ligand's_intrinsic_charge_e": -0.1}], "centre's_charge_e": {"intrinsic": 0.1, "Bader": 0.42}, "centre's_intrinsic_spin_population": 1.02, "dipole_moment_D": 0.19, "highest_filled_level_eV": -5.31, "orbital_gap_eV": 2.12, "zero_point_energy_kJ_per_mol": 11.3, "entropy_at_298_K_J_per_mol_K": 206, "strongest_harmonic_infrared_bands_[cm⁻¹,km/mol]": [[1886, 361]], "atoms_Å": "Ge 0.000 0.000 0.000; H 1.205 -0.323 -0.996"}}, {"species": "Ge", "name": "germanium atom", "formula": "Ge", "spin": "triplet", "⟨S²⟩_in_ωB97M-V": 2.003, "spins_tried": ["singlet", "triplet"], "electronic_energies_of_other_low_spins_over_this_one_kJ_per_mol": {"broken-symmetry singlet (a mixture of spins, with ⟨S²⟩ = 1.01 in ωB97M-V)": {"ωB97M-V": 26.8, "PBE0-D3(BJ)": 28.4, "r²SCAN-D4": 23.5, "ωB97M(2)": 31.8}}, "in_PBE0-D3(BJ)": {"centre's_intrinsic_spin_population": 2.0, "dipole_moment_D": 0.0, "highest_filled_level_eV": -5.38, "orbital_gap_eV": 2.08, "zero_point_energy_kJ_per_mol": 0.0, "entropy_at_298_K_J_per_mol_K": 168, "atoms_Å": "Ge 0.000 0.000 0.000"}}, {"species": "H", "name": "hydrogen atom", "formula": "H", "smiles": "[H]", "spin": "doublet", "⟨S²⟩_in_ωB97M-V": 0.75}], "run_times": ["search over shapes, conformers and spins, with the learned potential OrbMol-v2 (2 atoms): 10 s on 4 vCPUs (AMD EPYC).", "PBE0-D3(BJ) relaxations and vibrations, in the DFT code, 3 runs (1 to 2 atoms): 4 to 18 s each on 4 vCPUs (AMD EPYC, Intel Xeon).", "single points in four functionals, with PBE0's charges and bond orders, in the DFT code, 4 runs (1 to 2 atoms): 7 to 24 s each on 4 vCPUs (AMD EPYC, Intel Xeon).", "CCSD(T) in a triple-zeta basis, and MP2 in a quadruple-zeta one, in the DFT code, 3 runs (1 to 2 atoms): 2 to 9 s each on 4 vCPUs (AMD EPYC).", "PBE0-D3(BJ) single points of the two unrelaxed fragments, in the DFT code (1 atoms): 6 s on 4 vCPUs (AMD EPYC)."]}